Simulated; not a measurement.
{"formula": "CePuRh2P2", "space_group": "P-3m1", "property": "band gap", "method": {"name": "HSE06, without phonons or spin–orbit coupling", "program": "dft", "known_error": "In our tests HSE06 closed several narrow gaps, of up to 0.3 eV, and an optical one of 0.75 eV. A zero can also be false where the real crystal has a lower symmetry."}, "notes": ["The run keeps the crystal's symmetry, so it could miss a gap that needs orbitals or charges to order.", "The remaining notes are on the crystal's structure and ground state.", "r²SCAN leaves the 4f electron of trivalent Ce at the Fermi level, which can make an insulator a metal. A partly filled 4f shell has several states in r²SCAN, and a calculation can end in one that is up to 0.1 eV per atom above the lowest.", "A partly filled 5f shell has several states in r²SCAN, and a calculation can end in one that is up to 0.1 eV per atom above the lowest, with another gap and another ranking of the magnetic orders. In our tests, r²SCAN's volumes for metals with moments on plutonium ran from 6% too small to 10% too large.", "The ground state's moments on plutonium are the spins alone, without the orbital moments that spin–orbit coupling brings. The real moments on plutonium, and their order, may be quite different, and in many such metals they vanish.", "DFT can miss strong correlation in the 5f bands of plutonium, so the real states at the Fermi level may be quite different.", "r²SCAN can give a metal moments that are too large, or that the real one lacks, and can choose the wrong order."], "caution": "The crystal's structure or ground state is in some doubt; see the notes after the results.", "structure": {"cell": {"a": 4.103, "c": 7.704}, "sites": [["Ce", "1a", 0, 0, 0], ["Pu", "1b", 0, 0, 0.5], ["Rh", "2d", "1/3", "2/3", 0.2362], ["P", "2d", "1/3", "2/3", 0.7313]], "relaxed_in": "r²SCAN", "starting_structure": "a calculated one from the Alexandria database"}, "values": {"band_gap_eV": 0.0}, "ground_state": {"method": "r²SCAN", "program": "dft", "energy_above_hull_meV_per_atom": 0, "band_gap_eV": 0.0, "band_gap_with_spin_orbit_eV": 0.0, "magnetic_order": "antiferromagnetic"}, "notes_on_the_results": {"notes": ["The remaining notes are on the crystal's structure and ground state.", "In its magnetic order, a distortion strains the crystal by up to 0.2%, which is averaged out in the structure that is given.", "Spin–orbit coupling takes the ground state's density of states at the Fermi level from 0.44 to 0.30 per eV per atom."]}, "run_times": {"this_property": ["HSE06 single point with band energies (12 atoms, 72 k-points, bands at 9 k-points, spin-polarised): 34 min on 16 vCPUs (Intel Xeon).", "PBEsol+U single point, 3 runs (12 atoms, 12 k-points, spin-polarised): 38 s to 2.8 min each on 4 vCPUs (Intel Xeon), summing to 4.1 min.", "PBEsol+U search for the lowest filling of the orbitals (12 atoms, 12 k-points, spin-polarised, light settings): 6.7 min on 4 vCPUs (Intel Xeon).", "HSE06 single point with band energies, with its SCF unconverged, 6 runs (12 atoms, 72 k-points, bands at 9 k-points, spin-polarised): 3.2 to 11 min each on 16 vCPUs (Intel Xeon), summing to 37 min.", "Together these used 20 vCPU-hours."]}}